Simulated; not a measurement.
{"formula": "Sc2NbC2", "space_group": "C2/c", "property": "optical response and colour of a metal", "method": {"name": "r²SCAN", "program": "dft", "known_error": "In our tests on 21 metals, its reflectance near 633 nm missed the measured one by 4 percentage points in the median, but by 19 to 28 in copper, TiN and AuAl₂, and in an earlier test by 38 in VN."}, "notes": ["The spectrum is that of independent particles, without local fields or spin–orbit coupling. The free electrons' damping isn't calculated, but taken as 0.1 eV. The transitions between bands are smeared by 0.1 eV, and their lifetimes, which would smooth peaks and dips, are left out.", "A reflectance is a flat surface's at normal incidence, and the colour is that of its mirror reflection in daylight. They and ε are means over polarisations. The film is free-standing and has that mean ε, and the sunlight is AM1.5G. The sphere is far smaller than the wavelength, and a value for a range is a mean over photon energy.", "The lowest plasmon is taken as the first energy at which ε₁ rises through zero with an ε₂ under 2, or under 5 if that zero is sharp. The strongest peak of energy loss can lie far higher. Over 8 eV ε₁ often grazes zero, so the plasmon can be many eV wide, and another zero could have counted. Its energy hasn't been tested against measurement."], "structure": {"cell": {"a": 5.598, "b": 9.801, "c": 5.625, "beta": 108.02}, "sites": [["Sc", "4e", 0, 0.0794, 0.25], ["Sc", "4e", 0, 0.7577, 0.25], ["Nb", "4e", 0, 0.4422, 0.25], ["C", "8f", 0.2338, 0.4203, 0.9968]], "relaxed_in": "r²SCAN", "starting_structure": "a calculated one from the Alexandria database"}, "values": {"unscreened_plasma_energy_of_free_electrons_eV": 2.75, "least_unscreened_plasma_energy_over_polarisations_eV": 2.21, "polarisation_of_plasmon_and_onset": "in the direction in which the crystal conducts best", "lowest_plasmon_eV": 15.99, "interband_onset_eV": null, "reflectance_percent": {"450 nm": 35, "550 nm": 37, "633 nm": 38, "650 nm": 39}, "permittivity_at_633_nm": {"ε1": 4.1, "ε2": 9.9}, "interband_ε2": {"0.5 eV": 34, "0.75 eV": 34, "1 eV": 25, "1.25 eV": 17, "1.5 eV": 13, "2 eV": 9.8, "3 eV": 10, "5 eV": 9.8}, "colour_CIELAB": {"L*": 67, "a*": 2, "b*": 2, "C*": 3}, "sunlight_absorbed_by_an_opaque_piece_percent": 55, "daylight_through_a_10_nm_film_percent": 41, "width_of_hyperbolic_range_eV": 0.0, "absorption_of_a_small_sphere_in_water_um2_per_um3": {"400 to 700 nm": 16, "700 to 1350 nm": 8.4}, "mean_interband_ε2_from_800_to_2500_nm": 24}, "ground_state": {"method": "r²SCAN", "program": "dft", "energy_above_hull_meV_per_atom": 28, "magnetic_order": "none"}, "notes_on_the_results": {"notes": ["The free electrons' plasma energy is 2.75 eV (3.3 at 39° from a, 2.6 along b and 2.2 at 21° from c). The plasmon is given for light polarised in the direction in which the crystal conducts best. That polarisation's ε₁ first rises through zero at 1.84 eV, but with an ε₂ of 11 that is too damped to count as a plasmon. The lowest zero that is sharp, or has little loss, is the plasmon at 15.99 eV.", "Up to 8 eV, the mean ε₂ of the transitions between bands has a local peak of 10 at 4.7 eV. For light polarised in the direction in which the crystal conducts best, the ε₂ of the transitions between bands is already over 1 at 0.3 eV, the lowest energy that is looked at, so no onset is given. A clear window, in which it stays under 1 just above the plasmon, is looked for only where the plasmon lies under 5 eV.", "At 633 nm, by axis, ε is −0.21 + 11i at 53° from a, 3.2 + 8.8i along b and 9.3 + 9.6i at 35° from c. Depending on the polarisation, the reflectance runs from 35 to 44%, a contrast of 10 points by the unrounded values.", "The absorption of a small sphere of it in water has no strong, clear peak between 0.5 and 5 eV, but rises to 43 μm² per μm³ by 5 eV. The sphere's plasmon needs ε₁ near −3.5 and a small ε₂.", "From 0.39 eV to 2.09 eV, ε₁ is negative for one polarisation and positive for another, and that is the widest of several such stretches. But to count as hyperbolic it has to be larger in size than ε₂ in both, and no such range is 0.05 eV wide. Within that stretch it comes nearest at 0.55 eV, where ε is −13 + 39i at 38° from a and 12 + 35i at 20° from c.", "The remaining notes are on the crystal's structure and ground state.", "The crystal lies 28 meV per atom above another structure of this formula, one from our own calculations in space group P-3m1."]}, "run_times": {"this_property": ["r²SCAN single point with independent-particle optics (10 atoms, 432 k-points, 120 bands, k·p interpolation between the k-points): 46 s on 16 vCPUs (AMD EPYC)."]}}